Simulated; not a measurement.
{"formula": "VRuB", "space_group": "P-62m", "property": "relaxed structure and formation energy", "method": {"name": "r²SCAN", "program": "dft", "known_error": "On magnetic metals in our tests, it missed measured formation enthalpies by 0.08 eV per atom and volumes by 2% on average. Its competing phases and elements may have used any of our builds. Put on one zero, their energies agreed within 0.13 meV per atom in nine of ten, but about one magnetic run in fifty ended in another state."}, "notes": ["The hull is built from a list of measured and predicted phases of these elements, in the same method. Most of those were relaxed by a learned potential and then loosely by DFT, which in a few left the potential's cell as it was.", "In our tests the cohesive energies of 22 transition metals missed by 0.4 eV per atom on average, and a compound carries its elements' errors in proportion.", "The states at the Fermi level are averaged over about 0.1 eV.", "A label such as B1 counts that element's sites, in the structure's order.", "The formation energy is relative to bcc V, hcp Ru and α-rhombohedral B.", "Our list of phases has no other structure of this formula, so none was compared."], "caution": "Some of these results are doubtful; see the notes after them.", "structure": {"cell": {"a": 6.191, "c": 2.912}, "sites": [["V", "3f", 0.4077, 0, 0], ["Ru", "3g", 0.7423, 0, 0.5], ["B", "1a", 0, 0, 0], ["B", "2d", "1/3", "2/3", 0.5]], "relaxed_in": "r²SCAN", "before_relaxation": {"source": "a guess, made by putting other elements into a known structure and scaling its cell", "space_group": "P-62m", "cell": {"a": 5.92, "c": 3.122}, "sites": [["V", "3f", 0.4096, 0, 0], ["Ru", "3g", 0.7584, 0, 0.5], ["B", "1a", 0, 0, 0], ["B", "2d", "1/3", "2/3", 0.5]]}}, "values": {"formation_energy_eV_per_atom": -0.518, "energy_above_hull_meV_per_atom": 94, "cohesive_energy_eV_per_atom": 6.24, "band_gap_eV": 0.0, "states_at_fermi_level_per_eV_per_atom": 0.46, "unenhanced_sommerfeld_coefficient_mJ_per_K2_per_mol_of_atoms": 1.08, "density_g_per_cm3": 8.39, "volume_Å3_per_atom": 10.74, "magnetic_order": "ferromagnetic", "kind_of_order_is_decided_in_this_method": false, "net_moment_μB_per_formula_unit": 0.52, "dimensions_of_bonding": 3, "is_polar": false, "nearest_neighbours_Å": {"Ru–B": 2.16, "V–B": 2.38}, "neighbours": {"V": "5 B (4 at 2.38 and 1 at 2.52 Å), 6 Ru (2 at 2.53 and 4 at 2.65 Å) and 6 V (2 at 2.91 and 4 at 3.25 Å)", "Ru": "4 B (2 at 2.16 and 2 at 2.33 Å), 6 V (2 at 2.53 and 4 at 2.65 Å) and 4 Ru (2 at 2.76 and 2 at 2.91 Å)", "B1": "6 Ru at 2.16 Å and 3 V at 2.52 Å", "B2": "3 Ru at 2.33 Å and 6 V at 2.38 Å"}, "lowest_mixture_of_other_formulas": [{"formula": "VB", "space_group": "Cmcm", "share_of_atoms": 0.667, "formation_energy_eV_per_atom": -0.917, "structure_is_from": "the Materials Project"}, {"formula": "Ru", "share_of_atoms": 0.333}], "energy_above_that_mixture_meV_per_atom": 94}, "notes_on_the_results": {"notes": ["DFT reaches this structure both by itself and after a learned potential has taken the relaxation's first steps. No distortion of lower symmetry was looked for, except any that an order of spins or orbitals brings, so the crystal may be unstable against one.", "The magnetic order is undecided, since the lowest states are too close to rank with confidence. DFT often gives a metal weak moments that the real one lacks, so this one's may not be real."]}, "run_times": {"relaxation_and_ground_state": ["The learned potential PET-OMat, first guess at the structure, which DFT may not use (9 atoms): 6 s on 4 vCPUs (AMD EPYC).", "r²SCAN single point, 6 runs (9 atoms): from 9 s (432 k-points, light settings) to 27 s (432 k-points, spin-polarised, light settings) on 4 vCPUs (AMD EPYC), summing to 97 s.", "r²SCAN single point, 3 runs (18 atoms, spin-polarised): from 18 s (216 k-points, light settings) to 31 s (544 k-points) on 16 vCPUs (AMD EPYC), summing to 74 s.", "r²SCAN relaxation, 3 runs (spin-polarised): from 15 s (9 atoms, 468 k-points, 6 steps) to 23 s (18 atoms, 198 k-points, 5 steps) on 16 vCPUs (AMD EPYC), summing to 54 s.", "r²SCAN relaxation, 2 runs (9 atoms, 225 k-points, spin-polarised): 9 s (2 steps) and 40 s (9 steps) on 4 vCPUs (AMD EPYC).", "r²SCAN single point (18 atoms, 6×6×6 k-mesh, spin-polarised, light settings): 81 s on 4 vCPUs (AMD EPYC).", "r²SCAN single point, 3 runs (18 atoms, spin-polarised, light settings): from 50 s to 60 s (both of those: 216 k-points) on 16 vCPUs (AMD EPYC), summing to 2.7 min.", "r²SCAN single point with band energies (9 atoms, 1,088 k-points, bands at 212 k-points, spin-polarised): 13 s on 16 vCPUs (AMD EPYC).", "Together these used 97 vCPU-minutes."]}}